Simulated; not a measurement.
{"subject": "A step of wet etching: the Si–O bond of Si(OH)₃–OH, attacked in water by HF₂⁻, with 1 further water molecule", "context": "The molecule can be a dissolved product of etching. The etchant is met in buffered and dilute HF. Clusters and etchants are crossed systematically, so this needn't be a workable etch, and one step's rate isn't a film's etch rate.", "cluster_smiles": "O[Si:1](O)(O)[OH:2]", "etchant_smiles": "[F-:3].F", "numbered_atoms": "1 is the centre, 2 leaves it, and 3 or an atom like it attacks. Protons on N, O, S and halogens are free to move, so the names are of the starting forms.", "total_charge": -1, "method": {"search": "A learned potential (OrbMol-v2), with a correction for the solvent that we fitted to DFT, searched at random for the complexes, intermediates and saddles, with protons passing directly or by way of the other molecules. It kept only paths on which the named etchant breaks the named bond, though a water may bind the centre too, and which leave the cluster's other bonds whole. So an attack by another of the molecules, on another bond or on a capping group may be faster. Most of that search ran on a quicker network that we taught to copy the potential, which then refined the lowest. All structures are closed shells, so no path by way of radicals, or of the solid's own electrons and holes, was searched.", "structures_and_vibrations": "B3LYP-D4 in PySCF, in a C-PCM continuum of water with SMD's radii (but at least 2 Å for metals), then converged the lowest candidates, followed each saddle downhill to both its ends by relaxations in short steps, and gave the vibrations, by differences of its forces. Its basis is def2-SVP on H to F, and def2-TZVP on heavier atoms without the main groups' f functions, with diffuse functions on N, chalcogens and halogens. Every structure, vibration and energy here is from DFT or beyond. ", "energies": "Final energies are single points by PySCF, in the def2-TZVPD basis with density fitting, in SMD's continuum of water at 25 °C, with SMD18's radii for Br and I and at least 2 Å for each metal. Elements past Kr have def2's scalar-relativistic core potentials, and there is no other relativity, no spin–orbit coupling and no counterpoise correction. The second continuum is C-PCM, with 1.2 times the van der Waals radii (1.32 Å for H, and at least 2.4 Å for metals) and no surface tensions. The values in a vacuum are on the same structures. There most ions with two or more negative charges don't bind their last electrons, which only the basis holds in. CCSD(T) is a composite estimate of its basis limit in a vacuum, with ωB97M-V's solvation energy added: Hartree–Fock in quadruple zeta, MP2's correlation extrapolated from triple and quadruple zeta (both by PySCF), and Psi4's DLPNO-CCSD(T) less its local MP2 in triple zeta, with its normal cut-offs, but for a tight one on pairs and looser ones on triples. The bases are jun-cc-pV(n+d)Z for H, B to F and Al to Cl, cc-pwCVnZ for the d block, and aug-cc-pwCVnZ less its highest diffuse shell for the heavier p block, with core potentials from Cu on. The d block's outer cores and the heavier p block's d shells are correlated, and other cores are frozen. On 14 small reactions of ours, the local approximation was 0.014 eV (0.6% of their mean size) from canonical CCSD(T) on average, and at most 0.04 eV (3%), and bound every complex a little too weakly.", "charges_and_bond_orders": "Charges, Wiberg's bond orders (both in intrinsic atomic orbitals) and frontier levels are ωB97M-V's in SMD. Atoms are numbered by their lines in that point's own structure, and angles are in degrees.", "free_energies": "A free energy adds to each method's energy the zero-point and thermal terms of a rigid rotor and harmonic oscillator, with Grimme's free-rotor entropy for soft modes, at 1 mol/L. Each state is the lowest arrangement that was found for it, with no symmetry number or entropy of conformers, so values are for one bond. Changes of conformer and of hydrogen bonds, the moves of protons away from an intermediate's centre or within the reactants' and products' complexes, and a metal's uptake of water are all taken to be fast.", "barriers_and_rates": "The barrier is the largest rise in free energy along the path, from the separate reactants, their complex, or any intermediate that is reached before that rise's top. B3LYP-D4, with estimated thermal terms, judges which minima off the path are so reached. But where such a minimum seemed deep enough to raise the barrier, and its way in lay within about 30 kJ/mol of that top, ωB97M-V at 25 °C settles it for all methods. Every method's barrier is along the path that is lowest by ωB97M-V, which needn't be its own lowest. Rates are Eyring's, with no tunnelling or recrossing. The continuum is that of pure water at 25 °C at every temperature, which is a rough stand-in for a hot or concentrated bath, and its own entropy is counted in the energy. Bringing molecules together costs a gas's entropy here, so a barrier from the separate reactants probably grows too fast with temperature, by roughly 15 kJ/mol in 100 K, and these rates give no reliable activation energy."}, "known_errors": "These calculations missed their check against measurements, in every method. On 31 measured rates of molecules in water, ωB97M-V's barriers are 13 kJ/mol (17%) off on average, which is over a hundredfold in rate. It orders 49 of 53 clearly different pairs of molecules' rates rightly, but its differences are about as far off as the measured ones are large. Against 19 etch rates of Si, Ge and their compounds, each taken as one site's barrier, it's 27 kJ/mol (30%) off, and orders only 16 of 21 clear pairs rightly, so it doesn't predict selectivities. Its 22 activation energies are 30 kJ/mol (51%) too low on average. No molecule tested an oxidation, fluoride's attack on Si, or any bond of Si or Ge but Si–O, and nothing tested HfO₂, ZrO₂, a low-k film or any III–V compound but AlN. For Si–O bonds, ωB97M-V's barriers are 13 kJ/mol (19%) too high on average for four methylsiloxanes with H₃O⁺ and OH⁻, but 30 (30%) too low against six etch rates of silica. The continuum alone hydrates a small ion too weakly, so with few waters the separate reactants lie too high, by tens of kJ/mol where there are none, and the levels above them are too low. The barrier can still be much higher, with so little water to carry a proton or hydrate the group that leaves. In our own tests, three new searches in place of the one, with an earlier and less thorough way of following them up, moved 102 barriers by 4 kJ/mol (6%) on average, 13 of them by over 10, and by at most 26. Converging and vibrating the structures again in a triple-zeta basis on every atom moved 21 smaller cases' barriers by 1.2 kJ/mol (1.4%) on average, and by at most 4. The forces leave out the grid's response. Adding it, on a finer grid, moved 34 structures' free energies by 0.3 kJ/mol on average (0.4% of a typical barrier), and by at most 3.", "separate_reactants": {"about": "The zero of every level is the cluster alone at 1 mol/L, and the etchant together with its waters at 1 mol/L, each in the continuum.", "cluster": {"centre": "Si2", "centre's_charge": 1.97, "centre's_neighbours": [{"atoms": "Si2–O5", "group": "OH, which leaves", "length_ang": 1.635, "bond_order": 0.75, "charge": -0.92, "hydrogen_bonds_accepted": 0}, {"atoms": "Si2–O1", "group": "OH", "length_ang": 1.635, "bond_order": 0.75, "charge": -0.92, "hydrogen_bonds_accepted": 0, "angle_from_the_leaving_atom": 114}, {"atoms": "Si2–O3", "group": "OH", "length_ang": 1.635, "bond_order": 0.75, "charge": -0.92, "hydrogen_bonds_accepted": 0, "angle_from_the_leaving_atom": 101}, {"atoms": "Si2–O4", "group": "OH", "length_ang": 1.635, "bond_order": 0.75, "charge": -0.92, "hydrogen_bonds_accepted": 0, "angle_from_the_leaving_atom": 114}], "highest_filled_eV": -11.397, "lowest_empty_eV": 0.559}, "etchant_with_its_waters": {"molecules": "HF₂⁻ + H₂O", "highest_filled_eV": -11.22, "imaginary_modes_counted_as_real_per_cm": ["16i"]}}, "mechanism": "associative: the centre takes a new group, and the bond breaks afterwards", "lowest_path_found": [{"point": "the reactants' complex", "molecules": "SiH₄O₄ + HF₂⁻ + H₂O", "free_energy_at_25_C_kJ_per_mol": {"ωB97M-V": 6.0, "PBE0-D3(BJ)": 4.3, "r²SCAN-D4": -2.1, "LC-ωPBE-D3(BJ)": 12.4, "CCSD(T)": 7.3, "ωB97M-V in C-PCM": 4.9}, "energy_without_thermal_terms_by_ωB97M-V_kJ_per_mol": -54.8, "centre": "Si2", "centre's_charge": 1.94, "centre's_neighbours": [{"atoms": "Si2–O5", "group": "OH, which leaves", "length_ang": 1.635, "bond_order": 0.76, "charge": -0.95, "hydrogen_bonds_accepted": 0}, {"atoms": "Si2–O1", "group": "OH", "length_ang": 1.64, "bond_order": 0.74, "charge": -0.95, "hydrogen_bonds_accepted": 0, "angle_from_the_leaving_atom": 111}, {"atoms": "Si2–O3", "group": "OH", "length_ang": 1.638, "bond_order": 0.74, "charge": -0.94, "hydrogen_bonds_accepted": 0, "angle_from_the_leaving_atom": 112}, {"atoms": "Si2–O4", "group": "OH", "length_ang": 1.635, "bond_order": 0.75, "charge": -0.92, "hydrogen_bonds_accepted": 0, "angle_from_the_leaving_atom": 109}]}, {"point": "saddle 1", "what": "Between the two ends of its descents, Si2–F6 forms.", "unstable_mode_per_cm": "136i", "that_mode_mostly_changes": ["Si2–F6"], "free_energy_at_25_C_kJ_per_mol": {"ωB97M-V": 35.8, "PBE0-D3(BJ)": 42.9, "r²SCAN-D4": 36.3, "LC-ωPBE-D3(BJ)": 44.0, "CCSD(T)": 36.7, "ωB97M-V in C-PCM": 37.6}, "energy_without_thermal_terms_by_ωB97M-V_kJ_per_mol": -19.6, "centre": "Si2", "centre's_charge": 1.91, "centre's_neighbours": [{"atoms": "Si2–O5", "group": "OH, which leaves", "length_ang": 1.689, "bond_order": 0.63, "charge": -0.91, "hydrogen_bonds_accepted": 1}, {"atoms": "Si2–O1", "group": "OH", "length_ang": 1.659, "bond_order": 0.72, "charge": -0.93, "hydrogen_bonds_accepted": 0, "angle_from_the_leaving_atom": 98}, {"atoms": "Si2–O3", "group": "OH", "length_ang": 1.655, "bond_order": 0.72, "charge": -0.92, "hydrogen_bonds_accepted": 0, "angle_from_the_leaving_atom": 94}, {"atoms": "Si2–O4", "group": "OH", "length_ang": 1.658, "bond_order": 0.72, "charge": -0.93, "hydrogen_bonds_accepted": 0, "angle_from_the_leaving_atom": 98}, {"atoms": "Si2–F6", "group": "F", "length_ang": 2.119, "bond_order": 0.25, "charge": -0.64, "hydrogen_bonds_accepted": 1, "angle_from_the_leaving_atom": 178}], "other_imaginary_modes_counted_as_real_per_cm": ["36i"]}, {"point": "intermediate 1", "what": "an adduct", "molecules": "SiH₄O₄F⁻ + HF + H₂O", "free_energy_at_25_C_kJ_per_mol": {"ωB97M-V": 21.5, "PBE0-D3(BJ)": 26.5, "r²SCAN-D4": 17.3, "LC-ωPBE-D3(BJ)": 29.0, "CCSD(T)": 21.1, "ωB97M-V in C-PCM": 22.9}, "energy_without_thermal_terms_by_ωB97M-V_kJ_per_mol": -45.6, "centre": "Si2", "centre's_charge": 1.92, "centre's_neighbours": [{"atoms": "Si2–O5", "group": "OH, which leaves", "length_ang": 1.786, "bond_order": 0.49, "charge": -0.82, "hydrogen_bonds_accepted": 1}, {"atoms": "Si2–O1", "group": "OH", "length_ang": 1.677, "bond_order": 0.7, "charge": -0.93, "hydrogen_bonds_accepted": 0, "angle_from_the_leaving_atom": 89}, {"atoms": "Si2–O3", "group": "OH", "length_ang": 1.688, "bond_order": 0.66, "charge": -0.9, "hydrogen_bonds_accepted": 1, "angle_from_the_leaving_atom": 91}, {"atoms": "Si2–O4", "group": "OH", "length_ang": 1.674, "bond_order": 0.7, "charge": -0.93, "hydrogen_bonds_accepted": 0, "angle_from_the_leaving_atom": 87}, {"atoms": "Si2–F6", "group": "F", "length_ang": 1.743, "bond_order": 0.48, "charge": -0.66, "hydrogen_bonds_accepted": 0, "angle_from_the_leaving_atom": 178}]}, {"point": "saddle 2", "what": "Between the two ends of its descents, Si2–O5 breaks and H13 moves from F7 to O5.", "unstable_mode_per_cm": "109i", "that_mode_mostly_changes": ["F7–H13", "O5–H13"], "free_energy_at_25_C_kJ_per_mol": {"ωB97M-V": 26.5, "PBE0-D3(BJ)": 31.1, "r²SCAN-D4": 19.8, "LC-ωPBE-D3(BJ)": 33.6, "CCSD(T)": 26.7, "ωB97M-V in C-PCM": 29.1}, "energy_without_thermal_terms_by_ωB97M-V_kJ_per_mol": -41.0, "centre": "Si2", "centre's_charge": 1.92, "centre's_neighbours": [{"atoms": "Si2–O5", "group": "OH₂, which leaves", "length_ang": 1.873, "bond_order": 0.43, "charge": -0.79, "hydrogen_bonds_accepted": 0}, {"atoms": "Si2–O1", "group": "OH", "length_ang": 1.668, "bond_order": 0.71, "charge": -0.93, "hydrogen_bonds_accepted": 0, "angle_from_the_leaving_atom": 89}, {"atoms": "Si2–O3", "group": "OH", "length_ang": 1.67, "bond_order": 0.71, "charge": -0.93, "hydrogen_bonds_accepted": 0, "angle_from_the_leaving_atom": 90}, {"atoms": "Si2–O4", "group": "OH", "length_ang": 1.683, "bond_order": 0.67, "charge": -0.9, "hydrogen_bonds_accepted": 1, "angle_from_the_leaving_atom": 87}, {"atoms": "Si2–F6", "group": "F", "length_ang": 1.696, "bond_order": 0.5, "charge": -0.65, "hydrogen_bonds_accepted": 0, "angle_from_the_leaving_atom": 180}], "other_changing_bonds": [{"atoms": "O5–H13", "length_ang": 1.173, "bond_order": 0.46}, {"atoms": "F7–H13", "length_ang": 1.172, "bond_order": 0.38}]}, {"point": "the products' complex", "molecules": "SiH₃O₃F + F⁻ + 2 H₂O", "free_energy_at_25_C_kJ_per_mol": {"ωB97M-V": -2.1, "PBE0-D3(BJ)": -3.8, "r²SCAN-D4": -11.8, "LC-ωPBE-D3(BJ)": 6.5, "CCSD(T)": -4.4, "ωB97M-V in C-PCM": -3.5}, "energy_without_thermal_terms_by_ωB97M-V_kJ_per_mol": -69.6, "centre": "Si2", "centre's_charge": 1.99, "centre's_neighbours": [{"atoms": "Si2–O5", "group": "OH₂, which leaves", "length_ang": 3.556, "bond_order": 0, "charge": -0.8, "hydrogen_bonds_accepted": 1}, {"atoms": "Si2–O1", "group": "OH", "length_ang": 1.623, "bond_order": 0.78, "charge": -0.96, "hydrogen_bonds_accepted": 0}, {"atoms": "Si2–O3", "group": "OH", "length_ang": 1.628, "bond_order": 0.77, "charge": -0.95, "hydrogen_bonds_accepted": 0}, {"atoms": "Si2–O4", "group": "OH", "length_ang": 1.628, "bond_order": 0.77, "charge": -0.95, "hydrogen_bonds_accepted": 0}, {"atoms": "Si2–F6", "group": "F", "length_ang": 1.609, "bond_order": 0.62, "charge": -0.59, "hydrogen_bonds_accepted": 0}]}], "barrier": {"at_25_C_kJ_per_mol": {"ωB97M-V": 35.8, "PBE0-D3(BJ)": 42.9, "r²SCAN-D4": 38.4, "LC-ωPBE-D3(BJ)": 44.0, "CCSD(T)": 36.7, "ωB97M-V in C-PCM": 37.6}, "range_over_the_methods_kJ_per_mol": 8.2, "that_range_as_percent_of_ωB97M-V's_barrier": 23, "by_ωB97M-V_it_runs": "from the separate reactants to saddle 1", "its_parts_by_ωB97M-V_kJ_per_mol": {"energy_in_a_vacuum": -104.1, "the_continuum": 84.5, "zero_point_energy": 9.9, "thermal_enthalpy": 0.9, "minus_T_times_entropy": 44.6}, "the_same_rise_by_the_structures'_B3LYP-D4_kJ_per_mol": 47.9}, "rates": [{"celsius": 25, "barrier_by_ωB97M-V_kJ_per_mol": 35.8, "log10_of_the_rate_per_second_with_1_mol_per_L_of_etchant": {"ωB97M-V": 6.5, "PBE0-D3(BJ)": 5.3, "r²SCAN-D4": 6.1, "LC-ωPBE-D3(BJ)": 5.1, "CCSD(T)": 6.4, "ωB97M-V in C-PCM": 6.2}, "log10_of_the_dilute_rate_constant_from_the_separate_reactants_by_ωB97M-V_L_per_mol_s": 6.5}, {"celsius": 80, "barrier_by_ωB97M-V_kJ_per_mol": 44.6, "log10_of_the_rate_per_second_with_1_mol_per_L_of_etchant": {"ωB97M-V": 6.3, "PBE0-D3(BJ)": 5.2, "r²SCAN-D4": 6.2, "LC-ωPBE-D3(BJ)": 5.0, "CCSD(T)": 6.1, "ωB97M-V in C-PCM": 6.0}}], "net_reaction": {"about": "That bond's reaction with the neutral reagent, between separate molecules in the continuum with no explicit water, each at 1 mol/L but for water, which is pure. Against eight measured equilibria, ωB97M-V's net reactions are 28 kJ/mol (109%) too favourable for the four in which HF replaces a borate's OH, and 6 (47%) off on average for the rest. Against the NBS tables (Wagman et al., J. Phys. Chem. Ref. Data 11, Suppl. 2, 1982), ωB97M-V in SMD hydrates a lone HF 14 kJ/mol (43%) too weakly, and a water 4 kJ/mol (16%) too strongly, which by itself makes the side with HF too high.", "smiles": "F + O[Si](O)(O)O >> O + O[Si](O)(O)F", "free_energy_at_25_C_kJ_per_mol": {"ωB97M-V": -34.2, "PBE0-D3(BJ)": -32.8, "r²SCAN-D4": -36.2, "LC-ωPBE-D3(BJ)": -33.0, "CCSD(T)": -35.1, "ωB97M-V in C-PCM": -31.8}, "energy_without_thermal_terms_by_ωB97M-V_kJ_per_mol": -40.0}, "starts_in_the_search": 10110, "series": ["Si–OH, with OH or OSiH₃ on the centre, in which what changes is the number of OSiH₃ groups on the centre", "Si–OH, with OH or F on the centre, in which what changes is the number of F groups on the centre", "Si(OH)₃ bound to a precursor's leftover group, in which what changes is the group that leaves", "Si–OH, with OH or CH₃ on the centre, in which what changes is the number of CH₃ groups on the centre", "Si(OH)₃–OH with each etchant"], "structures_ang": {"the separate cluster": ["O -0.570 -1.533 0.011", "Si 0.000 -0.001 0.001", "O -1.111 1.107 -0.460", "O 1.263 -0.134 -1.029", "O 0.416 0.558 1.480", "H -1.345 -1.737 0.555", "H -1.536 1.007 -1.324", "H 1.793 0.654 -1.218", "H 1.091 0.079 1.984"], "the reactants' complex": ["O -1.075 0.735 0.921", "Si 0.438 1.241 0.537", "O 1.569 0.413 1.384", "O 0.646 2.788 1.023", "O 0.679 1.156 -1.078", "F -1.148 -1.854 0.266", "F 0.890 -2.228 1.280", "O -0.491 -1.023 -2.188", "H -1.271 -0.210 0.713", "H 1.454 -0.562 1.419", "H 0.215 3.491 0.515", "H 0.259 0.396 -1.562", "H -0.058 -2.102 0.814", "H -0.819 -1.427 -1.348", "H -1.289 -0.813 -2.696"], "saddle 1": ["O 0.939 -1.223 -0.563", "Si -0.242 -0.058 -0.556", "O -0.597 0.729 0.856", "O -1.392 -0.139 -1.748", "O 0.675 1.217 -1.181", "F -1.419 -1.604 0.289", "F -1.080 -2.763 2.325", "O 2.307 2.724 0.442", "H 0.634 -2.095 -0.273", "H -1.176 0.231 1.449", "H -2.044 -0.841 -1.601", "H 1.101 1.052 -2.034", "H 1.801 2.864 1.256", "H -1.220 -2.271 1.464", "H 1.713 2.177 -0.126"], "intermediate 1": ["O 2.491 -0.063 -0.272", "Si 0.919 -0.434 0.181", "O 0.115 0.647 1.198", "O 0.116 -1.786 -0.394", "O 0.316 0.434 -1.258", "F 1.495 -1.329 1.562", "F -1.939 0.389 -1.985", "O -2.602 1.069 0.658", "H 3.154 -0.382 0.357", "H 0.253 0.458 2.138", "H 0.191 -2.550 0.195", "H 0.654 1.336 -1.350", "H -0.923 0.402 -1.661", "H -2.581 0.853 -0.294", "H -1.662 0.955 0.924"], "saddle 2": ["O -0.049 1.201 -1.376", "Si -0.672 -0.286 -0.948", "O -0.543 -1.603 -1.966", "O -1.351 -0.482 0.579", "O 0.978 -0.727 -0.178", "F -2.164 0.112 -1.648", "F 2.149 1.097 0.709", "O 0.012 1.159 2.483", "H 0.813 1.440 -1.002", "H 0.288 -2.091 -1.884", "H -2.310 -0.344 0.595", "H 0.945 -1.456 0.462", "H 1.603 0.146 0.294", "H 0.839 1.252 1.966", "H -0.538 0.581 1.914"], "the products' complex": ["O 0.219 -0.880 -1.548", "Si 1.494 -0.274 -0.746", "O 1.454 1.350 -0.635", "O 1.744 -1.004 0.688", "O -0.620 -1.182 1.966", "F 2.805 -0.610 -1.615", "F -1.836 -0.331 -0.166", "O -1.056 2.144 -0.087", "H -0.666 -0.723 -1.086", "H 0.558 1.751 -0.451", "H 0.929 -1.130 1.250", "H -0.896 -2.091 2.156", "H -1.185 -0.889 1.195", "H -1.466 1.232 -0.117", "H -1.477 2.638 -0.807"]}, "run_times": ["search by a learned potential (OrbMol-v2) plus a model of solvation (15 atoms): 1,359 s on 16 vCPUs (AMD EPYC).", "convergence of saddles, with the descents to their ends, by B3LYP-D4 in C-PCM water, in PySCF, 2 runs (15 atoms): 394 to 413 s each on 4 vCPUs (AMD EPYC).", "relaxation of the lowest candidates by B3LYP-D4 in C-PCM water, in PySCF, 8 runs (2 to 15 atoms): 12 to 269 s each on 4 vCPUs (AMD EPYC).", "vibrations by B3LYP-D4 in C-PCM water, in PySCF, 5 runs (15 atoms): 128 to 174 s each on 16 vCPUs (AMD EPYC).", "search by a learned potential (OrbMol-v2) plus a model of solvation, 5 runs (2 to 9 atoms): 10 to 308 s each on 4 vCPUs (AMD EPYC).", "vibrations by B3LYP-D4 in C-PCM water, in PySCF, 5 runs (2 to 9 atoms): 7 to 67 s each on 4 vCPUs (AMD EPYC).", "def2-TZVPD single points in PySCF, in four functionals in SMD water, and in ωB97M-V also in C-PCM and a vacuum, 10 runs (2 to 15 atoms): 11 to 263 s each on 4 vCPUs (AMD EPYC, Intel Xeon)."]}